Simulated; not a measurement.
{"formula": "MgSnF6", "space_group": "R-3", "property": "surface energy and band edges", "of": {"face": "(1 1 -2 0)", "termination": "half a plane of F, with half a plane of F at 0.58 Å and F at 1.01 Å beneath it as cut"}, "method": {"name": "r²SCAN on a slab, with HSE06 for the band edges that are marked so", "program": "dft", "known_error": "In our tests on ten faces, ionisation energies were on average 0.4 eV off in HSE06 and 0.8 in r²SCAN, and up to 1.1 and 1.7 too low (MgO), and seven faces' affinities 0.3 and 0.4 eV off on average, and up to 0.9 and 1.2; the surface energy is untested."}, "notes": ["The band edges are the crystal's own, and leave out the face's states in the gap.", "The cut isn't flat, but goes round some atoms.", "The cut breaks 9.7 Mg–F (1.98 Å) bonds per nm², for the two new faces together.", "The slab is bare and stoichiometric. A learned potential (PET-OMat) chose its cut and starting positions, from which r²SCAN relaxed it, with its middle held. A reconstruction may have been missed.", "The values leave out spin–orbit coupling.", "The remaining notes are on the crystal's structure and ground state.", "The gap of a halide in r²SCAN is typically 25 to 35% too narrow, by our tests."], "caution": "Some of these results are doubtful; see the notes after them.", "structure": {"cell": {"a": 5.194, "c": 13.744}, "sites": [["Mg", "3a", 0, 0, 0], ["Sn", "3b", 0, 0, 0.5], ["F", "18f", -0.0006, 0.3875, 0.7503]], "relaxed_in": "r²SCAN", "starting_structure": "a calculated one from the Materials Project", "slab": {"atoms": 48, "thickness_A": 15.6, "surface_cell": {"a": 5.48, "b": 7.55, "gamma": 85.8}}}, "values": {"surface_energy_J_per_m2": 0.79, "ionisation_energy_eV": 11.49, "electron_affinity_eV": 5.17, "ionisation_energy_hse06_eV": 12.69, "electron_affinity_hse06_eV": 4.89, "gap_at_face_eV": 4.41, "filled_surface_states_above_valence_top_eV": 1.91, "tensile_surface_stress_averaged_over_directions_N_per_m": 0.1, "outer_atoms_move_out_from_slab_middle_A": {"F": 0.16}}, "ground_state": {"method": "r²SCAN", "program": "dft", "energy_above_hull_meV_per_atom": 0, "magnetic_order": "none"}, "notes_on_the_results": {"notes": ["The gap is wider than any in our tests, so the band edges may be off by more than in those.", "The remaining notes are on the crystal's structure and ground state.", "Learned potentials relaxed some other structures of this formula and put them higher, and DFT didn't calculate them, so one may still be lower."]}, "run_times": {"this_property": ["The learned potential PET-OMat, first guess at the structure, which DFT may not use (8 atoms): 7 s on 4 vCPUs (Intel Xeon).", "The learned potential PET-OMat, screening and relaxations of candidate slabs, 3 runs (at most 128 atoms): from 86 s (1 face) to 10 min (13 faces) on 16 vCPUs (AMD EPYC), summing to 13 min.", "r²SCAN relaxation in a fixed cell (24 atoms, 12 k-points, cell with vacuum, 6 steps): 18 s on 4 vCPUs (AMD EPYC 9R45).", "r²SCAN relaxation in a fixed cell, 5 runs (cell with vacuum): from 16 s (32 atoms, 9 k-points, 6 steps) to 32 s (48 atoms, 12 k-points, 7 steps) on 16 vCPUs (AMD EPYC), summing to 2.0 min.", "r²SCAN single point, 6 runs (cell with vacuum): from 9 s (24 atoms, 16 k-points) to 18 s (48 atoms, 12 k-points) on 16 vCPUs, summing to 87 s.", "r²SCAN single point, 6 runs: from 6 s (8 atoms, 120 k-points) to 24 s (32 atoms, 6 k-points, cell with vacuum) on 4 vCPUs, summing to 89 s.", "r²SCAN single point with band energies, 3 runs (cell with vacuum): from 29 s (40 atoms, 16 k-points, bands at 38 k-points) to 40 s (48 atoms, 12 k-points, bands at 29 k-points) on 16 vCPUs (AMD EPYC), summing to 1.8 min.", "r²SCAN single point with band energies (8 atoms, 4×4×4 k-mesh, bands at 1 k-point): 5 s on 4 vCPUs (AMD EPYC).", "HSE06 single point (8 atoms, 4×4×4 k-mesh): 7 s on 16 vCPUs (AMD EPYC).", "HSE06 single point, 3 runs (cell with vacuum): from 28 s to 35 s (both of those: 32 atoms, 6 k-points) on 16 vCPUs (AMD EPYC), summing to 95 s.", "Together these used 5.4 vCPU-hours.", "These runs were for 3 cuts of its faces together."]}}